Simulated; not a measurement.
{"step": "AlH(CH3)2* → AlH(CH3)* + CH3*", "covered_by": "Al*, 24 in the cell, or 17.1 a nm²", "face": "Al₃Ti(110)", "about": "Part of a network of reactions for the thermal atomic layer deposition of Al3Ti on itself. The slab was cut from the crystal at rev-vdW-DF2's lattice (a = 3.833, c = 8.610 Å), and is 8.1 Å thick, with its lowest 57% of atoms held and Al outermost. In rev-vdW-DF2 it had the lowest surface energy of 23 endings of 9 low-index faces that aren't polar, each in its smallest cell, at chemical potentials midway between those of the film's equilibria with its two neighbouring solids. In rev-vdW-DF2's tests of this slab with Cl, CO and an adatom, a finer k-mesh than the energies' moved an energy of adsorption by up to 0.03 eV (1.9%), a wider cell (where the site was the same) by 0.007 eV (0.5%), and more held layers by 0.07 eV (4.5%), where the percentages are of those energies' mean size.", "method": "Plane-wave PAW DFT in our DFT code. rev-vdW-DF2 made the structures and vibrations, from starts that learned potentials proposed, and r²SCAN+rVV10, optB88-vdW and RPBE are single points on those structures. optB88-vdW is close kin to rev-vdW-DF2, so their agreement shows little. RPBE has no dispersion, so it binds large fragments too weakly, to the slab and to each other. A star marks what is adsorbed. Energies are electronic, with no zero-point energy unless they say so. PET-MAD ran with D3 dispersion. The slab is Al66Ti18, with its lowest 48 atoms held, in a cell of 1.40 nm² by 27.5 Å, with a dipole correction. Its k-mesh is 2×2 shifted for structures and 3×3 shifted for energies, which are extrapolated from a Gaussian smearing of 0.2 eV. Each energy had a search for lower electronic states. rev-vdW-DF2's also tested for a magnet, and the other methods have spin only where it found one. In a bond or a structure the slab's atoms are marked (s) and the layer's (l), and z is from the slab's highest atom under the layer alone. Atoms count as bonded within 1.22 times the sum of their covalent radii plus 0.1 Å, and hollows of different stacking aren't told apart. Wavenumbers are with the slab held still, so by the reduced mass the stretch of a bond to one of its atoms is too low, by up to about half where that atom is much the lighter. The layer is held still too, so the stretch of a heavy atom's bond to one of its light atoms can be several times too low. The layer serves as the surface. Its atoms stay near their places in the lowest arrangement found in which all touch the slab, and none of the slab's moves by over about 1.8 Å. Each energy is taken against that layer alone. Whatever the equation names is added to the whole layer. Whether such a layer would form, or last at a process's temperature, isn't tested here. Each reactant and product is at its lowest found, in a cell of its own with the whole layer.", "the_layer_alone_in_rev-vdW-DF2": {"copies_by_their_bonds": {"Al to 1 Al": 12, "Al to 5 Al": 6, "Al to 4 Al and 1 Ti": 6}, "contacts_of_bonding_length_between_copies": {"Al–Al": 72}}, "search": "The learned potential PET-MAD began 18 scans and 40 guesses with the bonds half made, and refined the lowest. DFT tried 3 of its lowest paths, and a lower one may exist. Moves between sites are taken to be faster than the step.", "known_errors": ["Against 15 barriers of small molecules on Ru, Rh, Ir and NiAl, derived from measurements (three are those of functionals that match molecular beams, one of them RPBE), the mean absolute error was 0.41 eV (46% of the mean size) in rev-vdW-DF2, 0.50 (55%) in r²SCAN+rVV10, 0.35 (39%) in optB88-vdW and 0.16 (18%) in RPBE. On average rev-vdW-DF2 put the 7 from the gas 0.56 eV (77%) too low, the 5 splittings on the surface 0.29 eV (31%) too low and the 3 recombinations 0.28 eV (22%) too high. In rev-vdW-DF2, 29 differences between them of over 0.2 eV (0.87 on average) were 58% off, and 86% had the right sign. So rev-vdW-DF2 missed our pass mark (0.2 eV and 25%, with differences under 50% off and 85% right in sign). RPBE met it. Trends between faces are barely tested. No measured case had a halogen, a precursor or a large ligand, or was on Mo or a silicide.", "In all 26 whole reactions that were checked against tabulated enthalpies (of metal halides, carbonyls and RuO₄), all four methods put the way from the gaseous precursor to the film too far uphill, by a mean 1.6 to 1.9 eV a molecule (47% to 57% of the mean size). Their spread doesn't show this error, and how it's shared among the steps is unknown.", "That check is of clean faces. Among spectators only two values were checked, water's binding among O on Ru and CO's barrier to burning among O on Rh (with 0.44 of a layer, against the measured 0.5), and the mean absolute error was 0.18 eV (20% of the mean size) in rev-vdW-DF2, 0.33 (37%) in r²SCAN+rVV10, 0.18 (21%) in optB88-vdW and 0.27 (30%) in RPBE. These are too few for a pass.", "A lower arrangement may exist. A fragment that is no step's reactant has seldom had such a start.", "Of 161 random states and tops on covered faces, a search twice as long from another seed found one lower by over 0.1 eV for 29 (18%), by 1.12 eV at most, and only a higher one for 25. It found one for 1 of the 2 that had none.", "In 14 random cases with no spin in the narrower cells, VASP's r²SCAN+rVV10 gave the saddles' heights over their two ends within 0.008 eV of this program's on average (1.0% of their mean size), and 0.04 eV at worst."], "outcome": "The top is a saddle that was converged on DFT's forces, with a negative curvature along its mode. DFT relaxations from its two sides gave the structures before and after it. Those could stop at 0.05 eV/Å, so either may be a shelf and no true minimum.", "top_above_the_reactants_eV": {"covered": {"rev-vdW-DF2": 0.38, "r²SCAN+rVV10": 0.33, "optB88-vdW": 0.47, "RPBE": 0.45, "range": "0.14 eV, 34% of their mean size (0.14 eV without RPBE)"}, "clean": {"rev-vdW-DF2": 0.0, "r²SCAN+rVV10": 0.0, "optB88-vdW": 0.0, "RPBE": 0.0}}, "top_above_the_free_molecule_eV": {"covered": {"rev-vdW-DF2": -0.81, "r²SCAN+rVV10": -0.98, "optB88-vdW": -0.77, "RPBE": -0.19, "range": "0.79 eV, 115% of their mean size (0.21 eV without RPBE)", "signs": "agree"}, "clean": {"rev-vdW-DF2": -1.48, "r²SCAN+rVV10": -1.71, "optB88-vdW": -1.43, "RPBE": -0.81}}, "top_above_the_products_eV": {"covered": {"rev-vdW-DF2": 0.21, "r²SCAN+rVV10": 0.19, "optB88-vdW": 0.23, "RPBE": 0.33, "range": "0.14 eV, 58% of their mean size (0.04 eV without RPBE)"}, "clean": {"rev-vdW-DF2": -0.04, "r²SCAN+rVV10": -0.12, "optB88-vdW": -0.02, "RPBE": 0.09}}, "reaction_energy_eV": {"covered": {"rev-vdW-DF2": 0.17, "r²SCAN+rVV10": 0.15, "optB88-vdW": 0.25, "RPBE": 0.12, "range": "0.13 eV, 75% of their mean size (0.10 eV without RPBE)", "signs": "agree"}, "clean": {"rev-vdW-DF2": 0.04, "r²SCAN+rVV10": 0.12, "optB88-vdW": 0.02, "RPBE": -0.09}}, "rise_of_the_top_from_the_clean_face_eV": {"rev-vdW-DF2": 0.67, "r²SCAN+rVV10": 0.72, "optB88-vdW": 0.66, "RPBE": 0.62, "range": "0.10 eV, 15% of their mean size (0.06 eV without RPBE)", "signs": "agree"}, "rates": {"about": "By transition-state theory, at kT/h over the highest in free energy of the top and the two sides, with no tunnelling, diffusion or count of equivalent paths. Where two fragments meet, a constant is per site, and is to be multiplied by both coverages. The adsorbate's atoms vibrate harmonically on a rigid slab, with imaginary modes and those under 50 cm⁻¹ raised to that, which understates the entropy of what is loosely bound. They leave out the layer's own vibrations and the entropy of its arrangements.", "°C": [200, 300, 400], "forward": {"rev-vdW-DF2_zero_point_change_to_the_top_eV": -0.03, "rev-vdW-DF2_prefactor_over_the_top_at_300_°C_per_s": "1.0e+12", "log10_rate_constant_per_s": {"rev-vdW-DF2": [8.3, 8.9, 9.4], "r²SCAN+rVV10": [8.8, 9.3, 9.7], "optB88-vdW": [7.3, 8.1, 8.7], "RPBE": [7.5, 8.3, 8.8], "range": [1.5, 1.2, 1.0], "range_without_RPBE": [1.5, 1.2, 1.0]}}, "backward": {"rev-vdW-DF2_zero_point_change_to_the_top_eV": 0.0, "rev-vdW-DF2_prefactor_over_the_top_at_300_°C_per_s": "5.8e+11", "log10_rate_constant_per_s": {"rev-vdW-DF2": [9.5, 9.9, 10.1], "r²SCAN+rVV10": [9.8, 10.1, 10.3], "optB88-vdW": [9.3, 9.8, 10.0], "RPBE": [8.2, 8.9, 9.3], "range": [1.6, 1.2, 1.0], "range_without_RPBE": [0.5, 0.3, 0.3]}}, "from_the_gas": {"about": "Of an ideal gas that is trapped at every collision, and then either leaves or takes this step, on 15 sites a nm².", "collisions_per_site_and_s_at_10_Pa": [11000.0, 9600.0, 8900.0], "log10_chance_per_collision": {"rev-vdW-DF2": [0.0, 0.0, -0.1], "r²SCAN+rVV10": [0.0, 0.0, 0.0], "optB88-vdW": [0.0, 0.0, -0.1], "RPBE": [-3.6, -3.7, -3.9], "range": [3.6, 3.7, 3.9], "range_without_RPBE": [0.0, 0.0, 0.1]}}}, "in_rev-vdW-DF2": {"apart": {"AlH(CH3)2*": "Al to 2 Al; H to 1 Al", "AlH(CH3)*": "Al to 5 Al; H to 1 Al", "CH3*": "C to 1 Al"}, "along_the_path": {"before": {"eV_against_the_top_on_the_structures_mesh": -0.01, "parting_Al1–C6_Å": 2.17, "bonded": "Al to 4 Al; C to 1 Al; H to 1 Al"}, "top": {"eV_against_the_top_on_the_structures_mesh": 0.0, "parting_Al1–C6_Å": 2.46, "bonded": "Al to 5 Al; C to 1 Al; H to 1 Al"}, "after": {"eV_against_the_top_on_the_structures_mesh": -0.22, "parting_Al1–C6_Å": 3.64, "bonded": "Al to 4 Al; C to 1 Al; H to 1 Al"}}, "at_the_top": {"bonds_to_the_slab_Å": {"Al1–Al(l)": [2.76, 2.83, 2.83, 2.83, 3.06], "C6–Al(l)": [2.08], "H10–Al(l)": [1.79]}, "own_bonds_Å": {"Al1–C2": 1.98, "Al1–C6": 2.46, "Al1–H10": 1.75}, "bader_charge_e": -0.89, "bader_charges_e": {"Al1": 1.45, "C2": -0.7, "C6": -0.83}, "work_function_eV": {"the_layer_alone": 4.32, "with_it": 4.18}, "wavenumbers_cm-1": "95i 35 89 101 104 145 168 184 207 391 512 582 600 631 643 657 1122 1169 1188 1244 1377 1387 1391 1403 2888 2923 2938 3000 3008 3009", "structure_Å": "Al1 0.00 0.00 4.35; C2 1.16 0.34 5.91; H3 1.03 -0.41 6.71; H4 0.94 1.33 6.34; H5 2.22 0.33 5.62; C6 -1.53 -1.77 5.11; H7 -1.64 -2.87 5.23; H8 -2.48 -1.31 5.42; H9 -0.76 -1.52 5.86; H10 -1.39 1.04 4.52; Al(l) -0.06 0.13 1.53; Al(l) -1.46 -1.93 3.03; Al(l) 1.29 2.28 2.78; Al(l) 1.35 -1.93 2.78; Al(l) -1.45 2.05 3.04"}}, "notes": ["The clean face's top is no saddle.", "Where a top lies below the reactants or the products, the barrier is only the rise to the higher of those."], "doubts": ["Some of these results are doubtful; see the notes after them."], "notes_on_the_results": {"doubts": ["In rev-vdW-DF2 2 of 6 starts of AlH(CH3)2* on the clean face didn't stay as they were. The lowest of those became AlH(CH3)* + CH3*, 0.03 eV below the given state, which may be short-lived."]}, "run_times": ["a search for a fragment's layers with the learned potential PET-MAD (114 atoms): 1,811 s on 16 vCPUs (AMD EPYC).", "anneals by molecular dynamics, and relaxations with a learned potential, and not DFT (108 atoms): 63 s on one shared H100.", "relaxations with a learned potential, and not DFT (108 atoms): 2 s on one shared H100.", "rev-vdW-DF2 relaxation of a slab in our DFT code, 4 runs (108 atoms): 74 to 128 s each on 16 vCPUs (AMD EPYC, Intel Xeon).", "rev-vdW-DF2 single point on a slab in our DFT code, with a search for lower electronic states, 4 runs (108 to 118 atoms): 50 to 239 s each on 16 vCPUs (AMD EPYC, Intel Xeon).", "a search for a fragment's poses with the learned potential PET-MAD (118 atoms): 1,091 s on 16 vCPUs (Intel Xeon).", "a search for a step's saddles with the learned potential PET-MAD (118 atoms): 653 s on 16 vCPUs (AMD EPYC).", "rev-vdW-DF2 search for a saddle and its ends in our DFT code, with the learned potential PET-MAD choosing the steps (118 atoms): 888 s on 16 vCPUs (Intel Xeon).", "r²SCAN+rVV10 single point on a slab in our DFT code, with a search for lower electronic states, 2 runs (108 to 118 atoms): 112 to 131 s each on 16 vCPUs (AMD EPYC).", "optB88-vdW single point on a slab in our DFT code, with a search for lower electronic states, 2 runs (108 to 118 atoms): 67 to 102 s each on 16 vCPUs (AMD EPYC, Intel Xeon).", "RPBE single point on a slab in our DFT code, with a search for lower electronic states, 2 runs (108 to 118 atoms): 28 to 38 s each on 16 vCPUs (AMD EPYC).", "rev-vdW-DF2 force constants of an adsorbate by finite differences in our DFT code, 2 runs (118 atoms): 424 to 687 s each on 16 vCPUs (AMD EPYC, Intel Xeon)."]}